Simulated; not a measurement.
{"formula": "HfZr2NiIr2Ga3", "space_group": "Amm2", "property": "Mössbauer parameters", "of": {"nucleus": "193Ir"}, "method": {"name": "r²SCAN", "program": "dft", "known_error": "These runs use's own PAW data, which differ from the ground state's."}, "notes": ["Spin–orbit coupling is left out, which can move the gradients at and beside Hf and Ir. In our tests it moved some heavy elements' by next to nothing, and Bi's in Bi₂Se₃ by over half."], "structure": {"cell": {"a": 3.265, "b": 12.52, "c": 7.257}, "sites": [["Hf", "2a", 0, 0, 0], ["Zr", "4d", 0, 0.1955, 0.4146], ["Ni", "2a", 0, 0, 0.611], ["Ir", "4e", 0.5, 0.1654, 0.1093], ["Ga", "2b", 0.5, 0, 0.3497], ["Ga", "4e", 0.5, 0.1301, 0.741]], "relaxed_in": "r²SCAN", "starting_structure": "a calculated one from the Open Quantum Materials Database"}, "values": {"sites": {"Ir": {"isomer_shift_mm_per_s": 1.37, "quadrupole_splitting_mm_per_s": 6.64, "Vzz_1e21_V_per_m2": 43.1, "asymmetry": 0.04, "Vzz_axis": "along a"}}}, "ground_state": {"method": "r²SCAN", "program": "dft", "energy_above_hull_meV_per_atom": 1, "magnetic_order": "none"}, "notes_on_the_results": {"notes": ["The parameters are for atoms at rest. Velocities are for the γ ray of 73 keV. The splitting has the sign of eQVzz, for the ground level's tabulated quadrupole moment Q of +751 mb (Stone, IAEA, INDC(NDS)-0833, 2021).", "By Löwdin's projections in the DFT code, Ir's d orbitals hold 7.97 electrons, and dxy + dx²−y² − (dxz + dyz)/2 − dz² is +0.09, with z along the axis of Vzz. These counts move charge from anions to cations, so they compare only between sites with like neighbours, and to about 0.03 electron. A positive imbalance makes Vzz more positive, but uneven p orbitals, which aren't counted, often outweigh it.", "The isomer shift is against Ir metal, from the density at the nucleus by a straight line that is fitted to the measured shifts of 7 sites. So few sites make the known error itself unsure, and five of them are complex ions, which we calculated in salts of our own choice."]}, "run_times": {"this_property": ["r²SCAN single point with electric field gradients (9 atoms, 2,688 k-points): 1.8 min on 4 vCPUs (AMD EPYC).", "r²SCAN single point with electric field gradients on a coarser k-mesh as a check (9 atoms, 1,344 k-points): 2.5 min on 4 vCPUs (Intel Xeon).", "r²SCAN single point (9 atoms, 600 k-points): 72 s on 4 vCPUs (AMD EPYC).", "Together these used 22 vCPU-minutes."]}}